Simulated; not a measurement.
{"formula": "KScF4", "space_group": "C2/m", "property": "electric field gradients and quadrupole couplings", "method": {"name": "r²SCAN", "program": "dft", "known_error": "In our tests on 74 crystals, 83 quadrupole couplings of various elements lay typically 10% from the measured ones, and within 25% four times in five, though small ones can be far off."}, "notes": ["The gradients are for atoms at rest. Vzz is the tensor's principal value of largest size. A coupling is the size of eQVzz/h, for the isotope's tabulated quadrupole moment Q (Stone, IAEA, INDC(NDS)-0833, 2021). A site's number counts its element's sites in the structure's order.", "The remaining notes are on the crystal's structure and ground state.", "The gap of a halide in r²SCAN is typically 25 to 35% too narrow, by our tests."], "values": {"sites": {"K1": {"Vzz_1e21_V_per_m2": 1.91, "asymmetry": 0.78, "isotope": "39K", "quadrupole_coupling_size_MHz": 2.79, "highest_NQR_line_MHz": 1.53}, "K2": {"Vzz_1e21_V_per_m2": 1.69, "asymmetry": 0.16, "isotope": "39K", "quadrupole_coupling_size_MHz": 2.46, "highest_NQR_line_MHz": 1.24}, "Sc1": {"Vzz_1e21_V_per_m2": -3.66, "asymmetry": 0.19, "Vzz_axis": "towards a neighbouring F", "isotope": "45Sc", "quadrupole_coupling_size_MHz": 19.5, "highest_NQR_line_MHz": 4.15}, "Sc2": {"Vzz_1e21_V_per_m2": 2.47, "asymmetry": 0.37, "Vzz_axis": "along b (towards a neighbouring F)", "isotope": "45Sc", "quadrupole_coupling_size_MHz": 13.1, "highest_NQR_line_MHz": 2.77}, "F1": {"Vzz_1e21_V_per_m2": 5.03, "asymmetry": 0.07}, "F2": {"Vzz_1e21_V_per_m2": 4.68, "asymmetry": 0.33}, "F3": {"Vzz_1e21_V_per_m2": 4.58, "asymmetry": 0.04}, "F4": {"Vzz_1e21_V_per_m2": 1.77, "asymmetry": 0.02}, "F5": {"Vzz_1e21_V_per_m2": 1.91, "asymmetry": 0.05}, "F6": {"Vzz_1e21_V_per_m2": 1.88, "asymmetry": 0.03}, "F7": {"Vzz_1e21_V_per_m2": 1.83, "asymmetry": 0.19}, "F8": {"Vzz_1e21_V_per_m2": 5.2, "asymmetry": 0.14}, "F9": {"Vzz_1e21_V_per_m2": 5.33, "asymmetry": 0.12}}}, "structure": {"cell": {"a": 15.524, "b": 4.08, "c": 13.325, "beta": 108.08}, "sites": [["K", "4i", 0.2446, 0, 0.1357], ["K", "4i", 0.3623, 0, 0.6357], ["Sc", "4i", 0.0268, 0, 0.8603], ["Sc", "4i", 0.1215, 0, 0.6144], ["F", "2a", 0, 0, 0], ["F", "2c", 0, 0, 0.5], ["F", "4i", 0.0449, 0, 0.7158], ["F", "4i", 0.1041, 0, 0.2175], ["F", "4i", 0.1606, 0, 0.929], ["F", "4i", 0.1794, 0, 0.504], ["F", "4i", 0.2344, 0, 0.7326], ["F", "4i", 0.3813, 0, 0.3815], ["F", "4i", 0.4715, 0, 0.1441]], "relaxed_in": "r²SCAN", "starting_structure": "a measured one from the Crystallography Open Database"}, "ground_state": {"method": "r²SCAN", "program": "dft", "energy_above_hull_meV_per_atom": 11, "magnetic_order": "none"}, "run_times": {"this_property": ["r²SCAN single point with electric field gradients (24 atoms, 120 k-points): 9 s on 16 vCPUs (AMD EPYC)."]}}